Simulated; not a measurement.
{"material": "amorphous Mg₅₄La₄₆", "family": "amorphous metals", "design": {"base": "Mg", "second": "La", "second_percent": 46, "third": null, "third_percent": 0, "fourth": null, "fourth_percent": 0}, "nominal_atomic_percent": {"La": 46.0, "Mg": 54.0}, "method": "The learned potential PET-MAD-S 1.6 cooled 6 melts of about 100 atoms (starting temperature 1600 to 1700 K) at 18 to 19 K/ps, with its pressure corrected to DFT's, to 45% of their starting temperature, and then to 300 K in a few ps. r²SCAN then relaxed each glass's atoms and volume at 0 K. So fast a quench leaves more disorder than a real glass has, and the composition may really crystallise or unmix. VASP then calculated the cells in r²SCAN at one k-point, without spin. A cell counts as relaxed if no force is over 0.15 eV/Å. For the moduli, our DFT code relaxed the atoms of each cell further, to a tolerance of 0.01 eV/Å, in r²SCAN at one k-point, at VASP's volume and with spin treated as in VASP. In the cells that gave moduli, atoms moved by up to 1.50 Å, so some of the moduli are of a slightly different structure from the other values'. Our DFT code then relaxed the atoms again under each of six strains, at ±1%. A cell gives no moduli if an atom then moves by over 0.15 Å. The cells that stay elastic may be stiffer than the others. A standard error from two or three cells can be far too small. One k-point is coarse for a metal, so a finer mesh could move the moduli either way. The moduli are Voigt's averages, an upper bound. Neighbours are counted within the mean of their solid-angle shells, and their means are over the atoms. The mean bond length averages each kind of bond's median. The formation energy is from the elements' crystals and molecules, whose runs had their own cutoff and k-meshes, with no correction.", "check_against_measurements": {"summary": "Against measurements on amorphous metals, this method's mean error, and its root-mean-square error in a change, were: density 3% high and 9% (31 cases); Young's modulus 9% low and 17% (58 cases, and 2 with no value). Over amorphous materials of all sorts, they were 1% high and 2% for 50 bond lengths, and 1% high and 13% for 53 coordination numbers. No formation energy or thermal conductivity was compared. Magnetisations were compared almost only for alloys rich in Fe, Co and Ni. The spins start parallel, so a dilute alloy can keep a moment here and really be no ferromagnet, as Co₄₅Y₅₅ did, with 0.12 T. Moduli for which DFT relaxed the atoms under strain, as here, weren't compared with measurements. In those that were, a learned potential proposed how the atoms shift, which relaxes them less fully, and so gives stiffer values. So this record's method is probably further below measured moduli, on average, than that comparison shows.", "properties": {"density": {"bar": "missed, with an error in a change of 9%, against a bar of 5.5% and 80% for predicting no change", "least_change_taken_as_resolved": "10%"}, "Young's modulus": {"bar": "unchecked", "least_change_taken_as_resolved": "22%"}}}, "density_g_per_cm3": {"mean": 4.24, "standard_error": 0.003, "cells": 6}, "youngs_modulus_gpa": {"mean": 29.846, "standard_error": 0.325, "cells": 3}, "mean_coordination": {"mean": 12.29, "standard_error": 0.045, "cells": 6}, "mean_bond_length_angstrom": {"mean": 3.502, "standard_error": 0.004, "cells": 6}, "formation_energy_ev_per_atom": {"mean": -0.02, "standard_error": 0.002, "cells": 6}, "reuss_lower_bound_on_youngs_modulus_gpa": 27.337, "neighbours": {"La": {"La": {"number": 5.667, "median_distance_angstrom": 3.746}, "Mg": {"number": 7.391, "median_distance_angstrom": 3.549}}, "Mg": {"La": {"number": 6.296, "median_distance_angstrom": 3.549}, "Mg": {"number": 5.34, "median_distance_angstrom": 3.171}}}, "notes_on_the_results": {"remarks": ["Cell 1 gave no elastic constants. An atom moved by over 0.15 Å under a strain of 1%, which doesn't count as elastic.", "Cell 3 gave no elastic constants. An atom moved by over 0.15 Å under a strain of 1%, which doesn't count as elastic.", "Cell 6 gave no elastic constants. An atom moved by over 0.15 Å under a strain of 1%, which doesn't count as elastic."]}, "run_times": ["tight r²SCAN relaxation in our DFT code, 6 runs (100 atoms): 49 to 262 s each on 16 vCPUs (AMD EPYC, Intel Xeon).", "r²SCAN relaxations in our DFT code at a strain of each sign, 22 runs (100 atoms): 77 to 491 s each on 16 vCPUs (AMD EPYC, Intel Xeon)."]}